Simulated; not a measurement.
{"formula": "GaS", "space_group": "P6_3/mmc", "property": "an insulator's quasiparticle gap, as photoemission measures it", "method": {"name": "G₀W₀, starting from the crystal as relaxed in r²SCAN+rVV10", "program": "dft", "settings": {"start": "r²SCAN"}, "as_run": ["G₀W₀ from r²SCAN, by the DFT code, on the structure that r²SCAN+rVV10 relaxed in the DFT code, with the screening's full dependence on frequency and without spin–orbit coupling or phonons."], "by_quantity": ["band gap, least direct gap: G₀W₀ from r²SCAN"], "in_general": "One step of many-body perturbation theory corrects a starting functional's band edges for screened exchange and correlation. Excitons, phonons and spin–orbit coupling, which usually lower absorption edges, are left out. Started from r²SCAN it averaged 0.1 eV above 24 simple solids' measured gaps, and started from HSE06 0.3, scattering by 0.2. From r²SCAN, shallow filled d levels left gaps too narrow, by 1.4 eV in CuCl and 0.5 in ZnO, probably partly because our basis is incomplete. The DFT code calculates the quasiparticle levels. Our own scripts extrapolate them in plane waves and k-points, interpolate the corrections onto the crystal's denser bands, and for heavy atoms may estimate spin–orbit coupling from its effect in r²SCAN."}, "notes": ["G₀W₀ from r²SCAN, by the DFT code, on the structure that r²SCAN+rVV10 relaxed in the DFT code, with the screening's full dependence on frequency and without spin–orbit coupling or phonons."], "structure": {"cell": {"a": 3.579, "c": 15.565}, "sites": [["Ga", "4f", "1/3", "2/3", 0.1717], ["S", "4f", "1/3", "2/3", 0.6029]], "relaxed_in": "r²SCAN+rVV10", "starting_structure": "a measured one from the Crystallography Open Database"}, "values": {"band_gap_by_G₀W₀_from_r²SCAN_in_eV": 2.76, "least_direct_gap_by_G₀W₀_from_r²SCAN_in_eV": 3.13, "excess_of_the_least_direct_gap_over_the_band_gap_by_G₀W₀_from_r²SCAN_in_eV": 0.37}, "notes_on_the_results": {"notes": ["Band gap by G₀W₀: 2.76 eV, indirect, from Γ to M. The least direct gap is 3.13 eV, at Γ.", "In r²SCAN without rVV10, G₀W₀'s two edge states lie 1.91 eV apart. With bare exact exchange in place of r²SCAN's exchange and correlation they would lie 7.5 eV apart, so screening takes back 4.8 eV. The quasiparticles' weights Z are 0.78 at the top and 0.80 at the bottom.", "Convergence: 50 k-points, with the screening and the empty bands cut off at 100 eV, give an unconverged 2.57 eV. Extrapolating the mesh, from 16 and 50 points, changes that by +0.01 eV. Extrapolating the basis, by runs with harder PAW files and cutoffs of up to 260 eV on a coarser mesh, and by a remainder that is fitted to higher cutoffs in small cells, changes it by +0.18 eV. The numerical error is about ±0.07 eV, mostly from the basis.", "Spin–orbit coupling changes r²SCAN's gap by under 0.02 eV."], "on_the_method": {"caveats": ["The numerical error is about ±0.07 eV, mostly from the basis."], "uncertainty_of_the_calculation": {"band gap": "0.07 eV"}}}, "run_times": {"this_calculation": ["G₀W₀@r²SCAN quasiparticle energies with their ground state, 5 runs (8 atoms): from 24 s (16 k-points, 430 bands, 100 eV screening cutoff) to 7.7 min (12 k-points, 885 bands, 165 eV screening cutoff) on 4 vCPUs (Intel Xeon), summing to 13 min.", "G₀W₀@r²SCAN quasiparticle energies with their ground state (8 atoms, 12 k-points, 1,698 bands, 260 eV screening cutoff): 26 min on 16 vCPUs (Intel Xeon).", "r²SCAN+rVV10 single point with band energies (8 atoms, 98 k-points, bands at 10 k-points): 5 s on 4 vCPUs (Intel Xeon).", "r²SCAN single point, 2 runs (8 atoms): 4 s (98 k-points) and 5 s (363 k-points) on 4 vCPUs (Intel Xeon).", "r²SCAN single point with band energies, 3 runs (8 atoms, 98 k-points): from 3 s (bands at 1 k-point) to 6 s (bands at 53 k-points) on 4 vCPUs (Intel Xeon), summing to 13 s.", "r²SCAN+SOC single point with band energies (8 atoms, 98 k-points, with a search for the band edges over many further k-points): 68 s on 16 vCPUs (Intel Xeon).", "Together these used 8.1 vCPU-hours."]}}